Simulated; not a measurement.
{"formula": "Rb2AgNbS4", "space_group": "Fddd", "property": "point defect", "of": {"defect": "Fe on Nb's site"}, "method": {"name": "HSE06 supercell at one k-point, with the atoms held where r²SCAN+rVV10 left them after a search in PBEsol, and corrected for its size", "program": "VASP 6.6.1, with our DFT code for the band gap and the permittivities, and pydefect 0.10.1 for the correction", "known_error": "Twelve levels of V to Ni in five semiconductors, none an oxide or halide, lay 0.2 eV too near the valence band on average and up to 0.75."}, "notes": ["Charges from +1 to −3 were calculated, in a supercell of 48 atoms whose images lie 11.1 Å apart. There, at one mean-value k-point, away from Γ, VASP relaxed 23 defect structures with PBEsol, and then, with r²SCAN+rVV10, the best at each charge that the defect held. A relaxation stops, often at its first step in the second functional, once it is predicted to gain under 4 meV more in the first or 8 meV in the second, and that gain is counted. One that runs out of steps may have up to 50 meV left. The size correction (after Kumagai and Oba) uses a static permittivity of 5.6 to 7.9 by axis.", "VASP then ran HSE06 on four of the defect's structures and on the perfect cell, with the atoms held. Those are the states that were stable in r²SCAN or might become so, with any other spin that lay lowest in PBEsol but that neither of the two could hold, and the hybrid hasn't tested any other charge. The valence-band top is the perfect cell's highest level, moved by r²SCAN's step from its k-point to the true top, and the gap of 3.1 eV is HSE06's by our DFT code.", "Where Fe has a partly filled d or f shell, its levels are less sure, since its structures and spins come from semilocal functionals, and a hybrid too can misplace such a shell.", "Only the nearest neighbours are listed, so longer bonds may be left out.", "The remaining notes are on the crystal's structure and ground state.", "r²SCAN+rVV10 puts Cu's and Ag's filled d levels too high, so such a compound's gap is typically 0.6 to 1.1 eV too narrow, and can close."], "caution": "Some of these results are doubtful; see the notes after them.", "structure": {"origin_choice": 2, "cell": {"a": 5.906, "b": 13.459, "c": 23.266}, "sites": [["Rb", "16g", 0.125, 0.125, 0.4443], ["Ag", "8a", 0.125, 0.125, 0.125], ["Nb", "8b", 0.125, 0.125, 0.625], ["S", "32h", 0.0917, 0.2737, 0.9322]], "relaxed_in": "r²SCAN+rVV10", "starting_structure": "a measured one from the Crystallography Open Database"}, "values": {"host_band_gap_eV": 3.13, "stable_charges": [0, -1, -2], "transition_levels": [{"charges": "0/-1", "above_valence_band_eV": 1.23, "below_conduction_band_eV": 1.9}, {"charges": "-1/-2", "above_valence_band_eV": 2.13, "below_conduction_band_eV": 1.0}]}, "ground_state": {"method": "r²SCAN+rVV10", "program": "our DFT code", "energy_above_hull_meV_per_atom": 0, "magnetic_order": "none"}, "notes_on_the_results": {"notes": ["As the Fermi level rises through the gap, the defect's charge goes from 0 to −1, then −2. (0/−1) lies 1.23 eV above the valence-band top and 1.90 eV below the conduction-band bottom. (−1/−2) lies 2.13 eV above the valence-band top and 1.00 eV below the conduction-band bottom. No positive state was found to be stable in the gap (though the crossing (+1/0) lies only 0.01 eV inside the valence band).", "Counting from the valence-band top, the study from r²SCAN+rVV10's energies, in the same gap, has (+1/0) at 0.42 eV; (0/−1) at 1.50 eV; (−1/−2) at 2.43 eV.", "At a charge of −2, with five unpaired electrons and 85% of the atoms' spin on one Fe, it has 4 S at 2.30 Å, where Nb had 4 S at 2.29 Å. At a charge of −1, with four unpaired electrons and 93% of the atoms' spin on one Fe, it has 4 S at 2.22 Å, where Nb had 4 S at 2.29 Å. At a charge of 0, with three unpaired electrons and 94% of the atoms' spin on one Fe, it has 4 S at 2.14 Å, where Nb had 4 S at 2.29 Å.", "HSE06 often makes so wide a gap too narrow, by a few tenths of an eV or, in the widest, by over 2 eV, so levels may lie further from one edge or both than is given, and one just inside the true gap may be missed."]}, "run_times": {"this_property": ["Our DFT code, r²SCAN single point, 2 runs (16 atoms): 11 s (20 k-points) and 24 s (120 k-points) on 4 vCPUs (AMD EPYC).", "Our DFT code, r²SCAN single point with band energies (16 atoms, 20 k-points, bands at 64 k-points): 11 s on 16 vCPUs (AMD EPYC).", "Our DFT code, r²SCAN single point with band energies (16 atoms, 20 k-points, bands at 20 k-points): 22 s on 4 vCPUs (AMD EPYC).", "Our DFT code, HSE06 single point with band energies (16 atoms, 24 k-points, bands at 2 k-points): 3.4 min on 16 vCPUs (AMD EPYC).", "Our DFT code, r²SCAN single point with band energies (16 atoms, 75 k-points, bands at 4 k-points): 19 s on 4 vCPUs (AMD EPYC).", "Our DFT code, r²SCAN DFPT Γ-point phonons, permittivity and Born charges with their ground state (16 atoms, 40 k-points, further k-points of its own for the field's response): 55 s on 16 vCPUs (AMD EPYC).", "pydefect, finite-size charge corrections, 26 runs: 2 to 3 s each on 4 vCPUs, summing to 62 s.", "Its runs, timed or not, include those on the perfect crystal, and the semilocal search for the defect's structures."]}}